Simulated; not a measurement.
{"subject": "A step of wet etching: the Si–O bond of Si(CH₃)₂(OH)–OSiH₃, attacked in water by OH⁻, with 3 further water molecules", "context": "The cluster is a free molecule that stands for one site of a low-k organosilicate, with no lattice to hold it. The etchant is met in TMAH, KOH and ammonia baths. Clusters and etchants are crossed systematically, so this needn't be a workable etch, and one step's rate isn't a film's etch rate.", "cluster_smiles": "C[Si:1](C)(O)[O:2][SiH3]", "etchant_smiles": "[OH-:3]", "numbered_atoms": "1 is the centre, 2 leaves it, and 3 or an atom like it attacks. Protons on N, O, S and halogens are free to move, so the names are of the starting forms.", "total_charge": -1, "method": {"search": "A learned potential (OrbMol-v2), with a correction for the solvent that we fitted to DFT, searched at random for the complexes, intermediates and saddles, with protons passing directly or by way of the other molecules. It kept only paths on which the named etchant breaks the named bond, though a water may bind the centre too, and which leave the cluster's other bonds whole. So an attack by another of the molecules, on another bond or on a capping group may be faster. Most of that search ran on a quicker network that we taught to copy the potential, which then refined the lowest. All structures are closed shells, so no path by way of radicals, or of the solid's own electrons and holes, was searched.", "structures_and_vibrations": "B3LYP-D4 in PySCF, in a C-PCM continuum of water with SMD's radii (but at least 2 Å for metals), then converged the lowest candidates, followed each saddle downhill to both its ends by relaxations in short steps, and gave the vibrations, by differences of its forces. Its basis is def2-SVP on H to F, and def2-TZVP on heavier atoms without the main groups' f functions, with diffuse functions on N, chalcogens and halogens. Every structure, vibration and energy here is from DFT or beyond. ", "energies": "Final energies are single points by PySCF, in the def2-TZVPD basis with density fitting, in SMD's continuum of water at 25 °C, with SMD18's radii for Br and I and at least 2 Å for each metal. Elements past Kr have def2's scalar-relativistic core potentials, and there is no other relativity, no spin–orbit coupling and no counterpoise correction. The second continuum is C-PCM, with 1.2 times the van der Waals radii (1.32 Å for H, and at least 2.4 Å for metals) and no surface tensions. The values in a vacuum are on the same structures. There most ions with two or more negative charges don't bind their last electrons, which only the basis holds in. CCSD(T) is a composite estimate of its basis limit in a vacuum, with ωB97M-V's solvation energy added: Hartree–Fock in quadruple zeta, MP2's correlation extrapolated from triple and quadruple zeta (both by PySCF), and Psi4's DLPNO-CCSD(T) less its local MP2 in triple zeta, with its normal cut-offs, but for a tight one on pairs and looser ones on triples. The bases are jun-cc-pV(n+d)Z for H, B to F and Al to Cl, cc-pwCVnZ for the d block, and aug-cc-pwCVnZ less its highest diffuse shell for the heavier p block, with core potentials from Cu on. The d block's outer cores and the heavier p block's d shells are correlated, and other cores are frozen. On 14 small reactions of ours, the local approximation was 0.014 eV (0.6% of their mean size) from canonical CCSD(T) on average, and at most 0.04 eV (3%), and bound every complex a little too weakly.", "charges_and_bond_orders": "Charges, Wiberg's bond orders (both in intrinsic atomic orbitals) and frontier levels are ωB97M-V's in SMD. Atoms are numbered by their lines in that point's own structure, and angles are in degrees.", "free_energies": "A free energy adds to each method's energy the zero-point and thermal terms of a rigid rotor and harmonic oscillator, with Grimme's free-rotor entropy for soft modes, at 1 mol/L. Each state is the lowest arrangement that was found for it, with no symmetry number or entropy of conformers, so values are for one bond. Changes of conformer and of hydrogen bonds, the moves of protons away from an intermediate's centre or within the reactants' and products' complexes, and a metal's uptake of water are all taken to be fast.", "barriers_and_rates": "The barrier is the largest rise in free energy along the path, from the separate reactants, their complex, or any intermediate that is reached before that rise's top. B3LYP-D4, with estimated thermal terms, judges which minima off the path are so reached. But where such a minimum seemed deep enough to raise the barrier, and its way in lay within about 30 kJ/mol of that top, ωB97M-V at 25 °C settles it for all methods. Every method's barrier is along the path that is lowest by ωB97M-V, which needn't be its own lowest. Rates are Eyring's, with no tunnelling or recrossing. The continuum is that of pure water at 25 °C at every temperature, which is a rough stand-in for a hot or concentrated bath, and its own entropy is counted in the energy. Bringing molecules together costs a gas's entropy here, so a barrier from the separate reactants probably grows too fast with temperature, by roughly 15 kJ/mol in 100 K, and these rates give no reliable activation energy."}, "known_errors": "These calculations missed their check against measurements, in every method. On 31 measured rates of molecules in water, ωB97M-V's barriers are 13 kJ/mol (17%) off on average, which is over a hundredfold in rate. It orders 49 of 53 clearly different pairs of molecules' rates rightly, but its differences are about as far off as the measured ones are large. Against 19 etch rates of Si, Ge and their compounds, each taken as one site's barrier, it's 27 kJ/mol (30%) off, and orders only 16 of 21 clear pairs rightly, so it doesn't predict selectivities. Its 22 activation energies are 30 kJ/mol (51%) too low on average. No molecule tested an oxidation, fluoride's attack on Si, or any bond of Si or Ge but Si–O, and nothing tested HfO₂, ZrO₂, a low-k film or any III–V compound but AlN. For Si–O bonds, ωB97M-V's barriers are 13 kJ/mol (19%) too high on average for four methylsiloxanes with H₃O⁺ and OH⁻, but 30 (30%) too low against six etch rates of silica. Water's own path also runs in such a bath, so a barrier above water's doesn't mean that this etchant slows the step. In our own tests, three new searches in place of the one, with an earlier and less thorough way of following them up, moved 102 barriers by 4 kJ/mol (6%) on average, 13 of them by over 10, and by at most 26. Converging and vibrating the structures again in a triple-zeta basis on every atom moved 21 smaller cases' barriers by 1.2 kJ/mol (1.4%) on average, and by at most 4. The forces leave out the grid's response. Adding it, on a finer grid, moved 34 structures' free energies by 0.3 kJ/mol on average (0.4% of a typical barrier), and by at most 3.", "separate_reactants": {"about": "The zero of every level is the cluster alone at 1 mol/L, and the etchant together with its waters at 1 mol/L, each in the continuum.", "cluster": {"centre": "Si2", "centre's_charge": 1.73, "centre's_neighbours": [{"atoms": "Si2–O5", "group": "O(Si), which leaves", "length_ang": 1.656, "bond_order": 0.71, "charge": -1.01, "hydrogen_bonds_accepted": 0}, {"atoms": "Si2–C1", "group": "CH₃", "length_ang": 1.851, "bond_order": 0.82, "charge": -0.93, "angle_from_the_leaving_atom": 110}, {"atoms": "Si2–C3", "group": "CH₃", "length_ang": 1.852, "bond_order": 0.81, "charge": -0.93, "angle_from_the_leaving_atom": 107}, {"atoms": "Si2–O4", "group": "OH", "length_ang": 1.665, "bond_order": 0.75, "charge": -0.91, "hydrogen_bonds_accepted": 0, "angle_from_the_leaving_atom": 109}], "highest_filled_eV": -10.404, "lowest_empty_eV": 0.868}, "etchant_with_its_waters": {"molecules": "OH⁻ + 3 H₂O", "highest_filled_eV": -9.85}}, "mechanism": "associative: the centre takes a new group, and the bond breaks afterwards", "lowest_path_found": [{"point": "the reactants' complex", "molecules": "Si₂C₂H₉O₂⁻ + 4 H₂O", "free_energy_at_25_C_kJ_per_mol": {"ωB97M-V": -3.2, "PBE0-D3(BJ)": -5.0, "r²SCAN-D4": -7.2, "LC-ωPBE-D3(BJ)": 0.1, "CCSD(T)": -5.1, "ωB97M-V in C-PCM": -4.3}, "energy_without_thermal_terms_by_ωB97M-V_kJ_per_mol": -67.6, "centre": "Si2", "centre's_charge": 1.69, "centre's_neighbours": [{"atoms": "Si2–O5", "group": "O(Si), which leaves", "length_ang": 1.684, "bond_order": 0.66, "charge": -1.02, "hydrogen_bonds_accepted": 0}, {"atoms": "Si2–C1", "group": "CH₃", "length_ang": 1.867, "bond_order": 0.78, "charge": -0.93, "angle_from_the_leaving_atom": 106}, {"atoms": "Si2–C3", "group": "CH₃", "length_ang": 1.867, "bond_order": 0.78, "charge": -0.93, "angle_from_the_leaving_atom": 106}, {"atoms": "Si2–O4", "group": "O", "length_ang": 1.613, "bond_order": 0.9, "charge": -1.02, "hydrogen_bonds_accepted": 3, "angle_from_the_leaving_atom": 109}]}, {"point": "saddle 1", "what": "Between the two ends of its descents, Si2–O7 forms.", "unstable_mode_per_cm": "113i", "that_mode_mostly_changes": ["Si2–O7"], "free_energy_at_25_C_kJ_per_mol": {"ωB97M-V": 58.1, "PBE0-D3(BJ)": 64.5, "r²SCAN-D4": 55.5, "LC-ωPBE-D3(BJ)": 67.0, "CCSD(T)": 62.6, "ωB97M-V in C-PCM": 57.2}, "energy_without_thermal_terms_by_ωB97M-V_kJ_per_mol": -11.4, "centre": "Si2", "centre's_charge": 1.69, "centre's_neighbours": [{"atoms": "Si2–O5", "group": "O(Si), which leaves", "length_ang": 1.71, "bond_order": 0.62, "charge": -1.03, "hydrogen_bonds_accepted": 0}, {"atoms": "Si2–C1", "group": "CH₃", "length_ang": 1.871, "bond_order": 0.8, "charge": -0.91, "angle_from_the_leaving_atom": 102}, {"atoms": "Si2–C3", "group": "CH₃", "length_ang": 1.868, "bond_order": 0.81, "charge": -0.91, "angle_from_the_leaving_atom": 101}, {"atoms": "Si2–O4", "group": "OH", "length_ang": 1.678, "bond_order": 0.72, "charge": -0.9, "hydrogen_bonds_accepted": 0, "angle_from_the_leaving_atom": 96}, {"atoms": "Si2–O7", "group": "OH", "length_ang": 2.476, "bond_order": 0.17, "charge": -0.91, "hydrogen_bonds_accepted": 2, "angle_from_the_leaving_atom": 173}]}, {"point": "intermediate 1", "what": "an adduct", "molecules": "Si₂C₂H₁₁O₃⁻ + 3 H₂O", "free_energy_at_25_C_kJ_per_mol": {"ωB97M-V": 46.5, "PBE0-D3(BJ)": 55.8, "r²SCAN-D4": 48.8, "LC-ωPBE-D3(BJ)": 56.3, "CCSD(T)": 49.0, "ωB97M-V in C-PCM": 43.9}, "energy_without_thermal_terms_by_ωB97M-V_kJ_per_mol": -36.5, "centre": "Si2", "centre's_charge": 1.65, "centre's_neighbours": [{"atoms": "Si2–O5", "group": "O(Si), which leaves", "length_ang": 1.916, "bond_order": 0.42, "charge": -1.03, "hydrogen_bonds_accepted": 1}, {"atoms": "Si2–C1", "group": "CH₃", "length_ang": 1.889, "bond_order": 0.78, "charge": -0.9, "angle_from_the_leaving_atom": 88}, {"atoms": "Si2–C3", "group": "CH₃", "length_ang": 1.886, "bond_order": 0.79, "charge": -0.9, "angle_from_the_leaving_atom": 92}, {"atoms": "Si2–O4", "group": "OH", "length_ang": 1.724, "bond_order": 0.66, "charge": -0.88, "hydrogen_bonds_accepted": 1, "angle_from_the_leaving_atom": 84}, {"atoms": "Si2–O8", "group": "OH", "length_ang": 1.81, "bond_order": 0.53, "charge": -0.91, "hydrogen_bonds_accepted": 1, "angle_from_the_leaving_atom": 170}]}, {"point": "saddle 2", "what": "Between the two ends of its descents, Si2–O5 breaks.", "unstable_mode_per_cm": "154i", "that_mode_mostly_changes": ["Si2–O5"], "free_energy_at_25_C_kJ_per_mol": {"ωB97M-V": 53.0, "PBE0-D3(BJ)": 61.7, "r²SCAN-D4": 55.1, "LC-ωPBE-D3(BJ)": 64.0, "CCSD(T)": 57.0, "ωB97M-V in C-PCM": 51.0}, "energy_without_thermal_terms_by_ωB97M-V_kJ_per_mol": -27.4, "centre": "Si2", "centre's_charge": 1.67, "centre's_neighbours": [{"atoms": "Si2–O5", "group": "O(Si), which leaves", "length_ang": 2.297, "bond_order": 0.22, "charge": -1.06, "hydrogen_bonds_accepted": 1}, {"atoms": "Si2–C1", "group": "CH₃", "length_ang": 1.87, "bond_order": 0.81, "charge": -0.9, "angle_from_the_leaving_atom": 84}, {"atoms": "Si2–C3", "group": "CH₃", "length_ang": 1.871, "bond_order": 0.81, "charge": -0.9, "angle_from_the_leaving_atom": 87}, {"atoms": "Si2–O4", "group": "OH", "length_ang": 1.695, "bond_order": 0.69, "charge": -0.89, "hydrogen_bonds_accepted": 1, "angle_from_the_leaving_atom": 76}, {"atoms": "Si2–O8", "group": "OH", "length_ang": 1.739, "bond_order": 0.61, "charge": -0.9, "hydrogen_bonds_accepted": 1, "angle_from_the_leaving_atom": 168}]}, {"point": "the products' complex", "molecules": "SiC₂H₈O₂ + SiH₃O⁻ + 3 H₂O", "free_energy_at_25_C_kJ_per_mol": {"ωB97M-V": -2.4, "PBE0-D3(BJ)": -5.4, "r²SCAN-D4": -10.4, "LC-ωPBE-D3(BJ)": 2.6, "CCSD(T)": -2.6, "ωB97M-V in C-PCM": -7.9}, "energy_without_thermal_terms_by_ωB97M-V_kJ_per_mol": -74.5, "centre": "Si2", "centre's_charge": 1.71, "centre's_neighbours": [{"atoms": "Si2–O5", "group": "O(Si), which leaves", "length_ang": 3.558, "bond_order": 0, "charge": -1.03, "hydrogen_bonds_accepted": 3}, {"atoms": "Si2–C1", "group": "CH₃", "length_ang": 1.854, "bond_order": 0.83, "charge": -0.92}, {"atoms": "Si2–C3", "group": "CH₃", "length_ang": 1.863, "bond_order": 0.79, "charge": -0.93}, {"atoms": "Si2–O4", "group": "OH", "length_ang": 1.659, "bond_order": 0.75, "charge": -0.92, "hydrogen_bonds_accepted": 1}, {"atoms": "Si2–O9", "group": "OH", "length_ang": 1.664, "bond_order": 0.75, "charge": -0.95, "hydrogen_bonds_accepted": 0}]}], "barrier": {"at_25_C_kJ_per_mol": {"ωB97M-V": 61.2, "PBE0-D3(BJ)": 69.5, "r²SCAN-D4": 62.7, "LC-ωPBE-D3(BJ)": 67.0, "CCSD(T)": 67.8, "ωB97M-V in C-PCM": 61.5}, "range_over_the_methods_kJ_per_mol": 8.3, "that_range_as_percent_of_ωB97M-V's_barrier": 14, "by_ωB97M-V_it_runs": "from the reactants' complex to saddle 1", "its_parts_by_ωB97M-V_kJ_per_mol": {"energy_in_a_vacuum": 42.4, "the_continuum": 13.9, "zero_point_energy": -1.4, "thermal_enthalpy": -3.7, "minus_T_times_entropy": 10.1}, "the_same_rise_by_the_structures'_B3LYP-D4_kJ_per_mol": 75.9}, "rates": [{"celsius": 25, "barrier_by_ωB97M-V_kJ_per_mol": 61.2, "log10_of_the_rate_per_second_with_1_mol_per_L_of_etchant": {"ωB97M-V": 2.1, "PBE0-D3(BJ)": 0.6, "r²SCAN-D4": 1.8, "LC-ωPBE-D3(BJ)": 1.1, "CCSD(T)": 0.9, "ωB97M-V in C-PCM": 2.0}, "log10_of_the_dilute_rate_constant_from_the_separate_reactants_by_ωB97M-V_L_per_mol_s": 2.6}, {"celsius": 80, "barrier_by_ωB97M-V_kJ_per_mol": 69.1, "log10_of_the_rate_per_second_with_1_mol_per_L_of_etchant": {"ωB97M-V": 2.7, "PBE0-D3(BJ)": 1.7, "r²SCAN-D4": 3.0, "LC-ωPBE-D3(BJ)": 1.3, "CCSD(T)": 2.0, "ωB97M-V in C-PCM": 2.8}}], "net_reaction": {"about": "That bond's reaction with the neutral reagent, between separate molecules in the continuum with no explicit water, each at 1 mol/L but for water, which is pure. Against eight measured equilibria, ωB97M-V's net reactions are 28 kJ/mol (109%) too favourable for the four in which HF replaces a borate's OH, and 6 (47%) off on average for the rest.", "smiles": "C[Si](C)(O)O[SiH3] + O >> C[Si](C)(O)O + O[SiH3]", "free_energy_at_25_C_kJ_per_mol": {"ωB97M-V": 6.8, "PBE0-D3(BJ)": 7.6, "r²SCAN-D4": 6.5, "LC-ωPBE-D3(BJ)": 8.9, "CCSD(T)": 8.8, "ωB97M-V in C-PCM": 7.4}, "energy_without_thermal_terms_by_ωB97M-V_kJ_per_mol": 20.9}, "starts_in_the_search": 10025, "series": ["Si–OSiH₃, with OH or CH₃ on the centre, in which what changes is the number of CH₃ groups on the centre", "Si(CH₃)₂(OH)–OSiH₃ with each etchant"], "structures_ang": {"the separate cluster": ["C 1.816 -0.367 -0.385", "Si -0.008 -0.113 -0.574", "C -0.929 -1.588 -1.212", "O -0.174 1.186 -1.602", "O -0.674 0.280 0.891", "Si -0.570 1.307 2.169", "H 2.277 -0.633 -1.350", "H 2.020 -1.183 0.328", "H 2.305 0.546 -0.009", "H -0.834 -2.437 -0.515", "H -0.529 -1.900 -2.190", "H -2.001 -1.363 -1.333", "H -1.065 1.419 -1.903", "H 0.836 1.416 2.635", "H -1.414 0.773 3.263", "H -1.056 2.657 1.786"], "the reactants' complex": ["C 2.360 -1.367 0.392", "Si 0.577 -0.930 0.731", "C -0.335 -2.383 1.466", "O -0.164 -0.342 -0.577", "O 0.609 0.251 1.930", "Si 0.145 1.808 2.131", "O -0.341 -1.885 -2.717", "O -1.846 2.643 -2.056", "O -2.651 0.461 -0.471", "O 0.806 1.718 -1.870", "H 2.869 -1.715 1.306", "H 2.911 -0.493 0.006", "H 2.428 -2.170 -0.361", "H 0.152 -2.737 2.390", "H -1.375 -2.110 1.710", "H -0.363 -3.224 0.754", "H -2.237 1.928 -1.504", "H 0.807 2.701 1.145", "H -1.326 1.958 1.982", "H 0.532 2.236 3.498", "H 0.327 -1.548 -3.330", "H -0.257 -1.302 -1.903", "H -0.887 2.421 -2.050", "H -1.697 0.123 -0.467", "H -2.805 0.778 0.432", "H 0.479 0.918 -1.344", "H 1.283 2.261 -1.225"], "saddle 1": ["C -1.244 0.264 -1.792", "Si -0.275 0.958 -0.349", "C -1.232 1.780 1.029", "O 1.137 0.148 0.058", "O 0.499 2.312 -1.049", "Si 1.795 2.553 -2.011", "O -1.120 -1.092 0.753", "O 1.768 -2.922 1.645", "O -0.017 -1.261 3.056", "O -0.103 -3.109 -0.452", "H -1.282 0.985 -2.625", "H -0.773 -0.660 -2.163", "H -2.276 0.014 -1.502", "H -1.292 2.869 0.868", "H -0.733 1.607 1.997", "H -2.254 1.381 1.108", "H 0.980 -0.709 0.478", "H 1.893 1.516 -3.074", "H 3.065 2.537 -1.237", "H 1.665 3.882 -2.661", "H -0.575 -2.302 -0.015", "H 1.226 -2.340 2.224", "H 1.192 -3.058 0.858", "H -0.519 -1.153 2.162", "H 0.341 -0.383 3.252", "H -2.085 -1.040 0.747", "H 0.219 -2.781 -1.304"], "intermediate 1": ["C 1.500 -0.419 0.276", "Si 0.095 0.497 -0.592", "C 0.173 0.737 -2.461", "O -1.370 1.021 0.151", "O -0.817 -1.178 -0.771", "Si -0.774 -2.393 -1.838", "O 1.371 2.224 2.500", "O 0.827 2.084 -0.123", "O -1.371 -1.916 1.849", "O -1.045 0.817 2.880", "H 1.181 -0.731 1.284", "H 1.763 -1.337 -0.271", "H 2.405 0.196 0.386", "H 0.571 1.721 -2.750", "H 0.820 -0.030 -2.921", "H -0.827 0.625 -2.911", "H -2.063 0.360 0.000", "H -1.361 -3.622 -1.232", "H 0.612 -2.735 -2.274", "H -1.552 -2.103 -3.078", "H 2.193 1.728 2.628", "H 1.201 2.189 1.514", "H 0.269 2.839 -0.361", "H -1.205 -1.081 2.330", "H -1.178 -1.689 0.907", "H -1.261 0.965 1.928", "H -0.157 1.231 2.949"], "saddle 2": ["C 1.461 -0.384 0.287", "Si 0.182 0.677 -0.569", "C 0.191 0.745 -2.439", "O -1.324 1.017 0.132", "O -0.965 -1.304 -0.761", "Si -0.840 -2.461 -1.867", "O 1.337 2.283 2.587", "O 0.887 2.201 -0.116", "O -1.321 -1.973 1.821", "O -1.058 0.798 2.885", "H 1.118 -0.669 1.293", "H 1.650 -1.311 -0.273", "H 2.410 0.165 0.396", "H 0.597 1.702 -2.804", "H 0.815 -0.063 -2.855", "H -0.824 0.622 -2.847", "H -1.897 0.255 -0.068", "H -1.409 -3.762 -1.388", "H 0.576 -2.757 -2.262", "H -1.555 -2.151 -3.146", "H 2.163 1.800 2.734", "H 1.220 2.289 1.602", "H 0.380 2.980 -0.389", "H -1.162 -1.131 2.287", "H -1.177 -1.751 0.857", "H -1.267 0.941 1.933", "H -0.186 1.242 2.971"], "the products' complex": ["C -0.700 -2.494 -2.350", "Si 0.074 -1.115 -1.382", "C 1.890 -1.368 -1.057", "O -0.727 -0.996 0.067", "O 0.211 0.931 1.526", "Si 1.405 0.657 2.576", "O -3.258 0.183 0.260", "O -2.119 2.034 2.057", "O -0.146 0.280 -2.261", "O 0.566 2.376 -0.647", "H -0.586 -3.453 -1.820", "H -0.225 -2.592 -3.339", "H -1.777 -2.313 -2.503", "H 2.310 -0.511 -0.504", "H 2.450 -1.470 -2.001", "H 2.061 -2.277 -0.456", "H -0.358 -0.281 0.689", "H 1.094 1.170 3.946", "H 2.688 1.308 2.165", "H 1.705 -0.800 2.729", "H -2.426 -0.317 0.102", "H -2.077 2.940 1.718", "H -1.202 1.652 1.894", "H -2.970 0.890 0.879", "H 0.131 1.105 -1.786", "H 1.507 2.594 -0.720", "H 0.480 1.865 0.217"]}, "run_times": ["search by a learned potential (OrbMol-v2) plus a model of solvation (27 atoms): 1,010 s on 32 vCPUs (AMD EPYC).", "convergence of saddles, with the descents to their ends, by B3LYP-D4 in C-PCM water, in PySCF, 2 runs (27 atoms): 435 to 562 s each on 8 vCPUs (AMD EPYC).", "relaxation of the lowest candidates by B3LYP-D4 in C-PCM water, in PySCF, 3 runs (27 atoms): 243 to 378 s each on 8 vCPUs (AMD EPYC, Intel Xeon).", "vibrations by B3LYP-D4 in C-PCM water, in PySCF, 6 runs (16 to 27 atoms): 156 to 1,020 s each on 16 vCPUs (AMD EPYC, Intel Xeon).", "search by a learned potential (OrbMol-v2) plus a model of solvation, 3 runs (11 to 16 atoms): 90 to 298 s each on 16 vCPUs (AMD EPYC, Intel Xeon).", "relaxation of the lowest candidates by B3LYP-D4 in C-PCM water, in PySCF, 5 runs (3 to 16 atoms): 17 to 162 s each on 4 vCPUs (AMD EPYC).", "vibrations by B3LYP-D4 in C-PCM water, in PySCF, 4 runs (3 to 13 atoms): 7 to 189 s each on 4 vCPUs (AMD EPYC).", "search by a learned potential (OrbMol-v2) plus a model of solvation, 2 runs (3 to 6 atoms): 10 to 18 s each on 4 vCPUs (AMD EPYC).", "def2-TZVPD single points in PySCF, in four functionals in SMD water, and in ωB97M-V also in C-PCM and a vacuum, 10 runs (3 to 27 atoms): 18 to 903 s each on 4 vCPUs (AMD EPYC, Intel Xeon)."]}